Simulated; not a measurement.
{"formula": "SrV3(BO3)4", "space_group": "P1", "property": "piezoelectric response", "method": {"name": "PBEsol+U (U = 2.4 eV on V), from the Berry phases and stresses of strained cells, the Born charges and the vibrations at Γ, at 0 K, in its magnetic order", "program": "dft", "known_error": "In our tests of r²SCAN on three crystals like wurtzite, d₃₃ was 2 to 20% from the measured one, and a soft crystal's coefficients, or those whose electrons' and atoms' parts largely cancel, can be much further off; none of those tests was on a magnet or was in PBEsol+U."}, "notes": ["The coefficients are the independent ones of one domain, in Voigt's notation, with x along a and y in the plane of a and b. e is for a held strain, and d for a free crystal. Both change sign in the inverted crystal.", "The remaining notes are on the crystal's structure and ground state.", "In our tests on oxides, the gap in r²SCAN with a U missed measured ones by 0.5 eV on average, and was about as often too wide as too narrow.", "r²SCAN+U can choose the wrong magnetic order, or give one to a crystal that really has none.", "With a U, an order of the d orbitals can distort a crystal far more than it really does."], "caution": "The crystal's structure or ground state is in some doubt; see the notes after the results.", "structure": {"cell": {"a": 6.04, "b": 6.106, "c": 6.133, "alpha": 103.89, "beta": 104.14, "gamma": 103.39}, "sites": [["Sr", "1a", 0, 0, 0], ["V", "1a", 0.4442, 0.9957, 0.5535], ["V", "1a", 0.5565, 0.4377, 0.9946], ["V", "1a", 0.9946, 0.544, 0.443], ["B", "1a", 0.0586, 0.4969, 0.938], ["B", "1a", 0.5, 0.9352, 0.0574], ["B", "1a", 0.5017, 0.4968, 0.503], ["B", "1a", 0.9418, 0.0525, 0.4983], ["O", "1a", 0.0278, 0.6155, 0.7806], ["O", "1a", 0.0888, 0.9073, 0.494], ["O", "1a", 0.2336, 0.3874, 0.9733], ["O", "1a", 0.3524, 0.6342, 0.4968], ["O", "1a", 0.3898, 0.9741, 0.2243], ["O", "1a", 0.5, 0.0802, 0.9104], ["O", "1a", 0.5034, 0.3525, 0.6486], ["O", "1a", 0.6143, 0.7681, 0.0246], ["O", "1a", 0.649, 0.4967, 0.3612], ["O", "1a", 0.7759, 0.0187, 0.6116], ["O", "1a", 0.9058, 0.4814, 0.0757], ["O", "1a", 0.9709, 0.2189, 0.3859]], "relaxed_in": "r²SCAN+U (U = 1 eV on V)", "starting_structure": "a calculated one from the Alexandria database"}, "values": {"largest_longitudinal_e_C_per_m2": 0.76, "largest_longitudinal_d_pC_per_N": 5.2, "largest_shear_d_pC_per_N": 12.0, "size_of_hydrostatic_d_pC_per_N": 4.2, "largest_longitudinal_g_mV_m_per_N": 38.8, "largest_thickness_coupling_k2_percent": 1.7, "largest_shear_thickness_coupling_k2_percent": 3.3, "largest_clamped_film_e31f_C_per_m2": 0.89, "largest_harvesting_figure_GPa": 5.8, "e_C_per_m2": {"e11": -0.42, "e12": -0.62, "e13": -0.45, "e14": -0.02, "e15": 0.06, "e16": -0.31, "e21": -0.13, "e22": 0.29, "e23": -0.13, "e24": -0.17, "e25": 0.16, "e26": 0.06, "e31": 0.08, "e32": -0.18, "e33": -0.46, "e34": 0.33, "e35": -0.28, "e36": -0.18}, "d_pC_per_N": {"d11": -0.6, "d12": -3.1, "d13": 0.0, "d14": -2.0, "d15": 0.4, "d16": -8.3, "d21": -0.2, "d22": 1.7, "d23": -1.4, "d24": -4.1, "d25": 3.9, "d26": 2.9, "d31": 0.2, "d32": -0.1, "d33": -2.0, "d34": 6.6, "d35": -9.3, "d36": -3.2}}, "ground_state": {"method": "r²SCAN+U", "program": "dft", "energy_above_hull_meV_per_atom": 43, "magnetic_order": "ferromagnetic"}, "notes_on_the_results": {"notes": ["In r²SCAN+U the gap is under 0.3 eV, so the crystal was relaxed again in PBEsol+U, with a U of 2.4 eV on V. These results are for that crystal, and the structure that is given is the one from which it began. The new cell is 0.4% smaller, and its gap on the k-mesh is 0.33 eV. Part of any difference from a crystal whose values are in another functional is then the functional's.", "Elastic constants, with the atoms free and no field: C₁₁ = 360, C₁₂ = 117, C₁₃ = 109, C₂₂ = 296, C₂₃ = 104, C₃₃ = 257, C₄₄ = 58.4, C₅₅ = 49.6 and C₆₆ = 54.0 GPa, among others.", "The longitudinal e is largest in size along (x, y, z) = (0.28, −0.42, 0.86), at −0.76 C/m². Of that, 0.00 comes from the electrons with the atoms held, and −0.76 from the atoms' shifts.", "A plate's most nearly longitudinal thickness vibration has a coupling k² of up to 1.7%, with the plate's normal along (x, y, z) = (0.45, −0.21, 0.87). Along it, the static permittivity with the cell held is 16.5, and the stiffness against stretching is 205 GPa. A shear thickness vibration's k² is up to 3.3%, with the normal along (x, y, z) = (−0.11, −0.06, 0.99). Its motion is along (x, y, z) = (0.85, −0.52, 0.09), with an e of 0.47 C/m² in size and a stiffness at zero field of 42.0 GPa. The static permittivity along that normal is 17.3.", "In a film that its substrate holds in the plane, the transverse coefficient e₃₁,f, which is the charge on its faces for a stretch in the plane, is up to 0.89 C/m² in size, with the film's normal along (x, y, z) = (0.97, −0.21, 0.14). With that normal, e₃₁,f is −0.89 C/m² for a stretch along (x, y, z) = (0.24, 0.95, −0.19), against −0.35 for one across that. Of the −0.89, +0.40 comes from the electrons with the atoms held, and −1.29 from the atoms' shifts. The harvesting figure e₃₁,f²/ε is up to 5.8 GPa, with the normal along (x, y, z) = (0.13, −0.50, 0.86), where e₃₁,f is 0.87 C/m² in size and the film's relative permittivity is 14.9.", "In size, the largest longitudinal d is 5.2 pC/N, along (x, y, z) = (0.25, −0.49, 0.84). The largest voltage coefficient g of a plate with electrodes on its faces, which is d over the free crystal's permittivity, both along its normal, is 38.8 mV m/N, along (x, y, z) = (0.14, −0.65, 0.74). The largest shear coefficient of any cut is 12.0 pC/N in size, with the field along (x, y, z) = (−0.17, −0.12, 0.98), and the shear in a plane that contains the field. The hydrostatic coefficient, which is the polarisation that an equal pressure on all sides gives, is 4.2 pC/N in size.", "The remaining notes are on the crystal's structure and ground state.", "The crystal's relaxation began in space group R32 with 20 atoms in the primitive cell, and didn't keep that symmetry."]}, "run_times": {"this_property": ["PBEsol+U single point, 4 runs (20 atoms, spin-polarised): from 16 s (3×3×3 k-mesh, light settings) to 57 s (48 k-points) on 4 vCPUs (Intel Xeon), summing to 2.3 min.", "PBEsol+U single point (20 atoms, 6×6×6 k-mesh, spin-polarised): 55 s on 16 vCPUs (Intel Xeon).", "PBEsol+U search for the lowest filling of the orbitals, 2 runs (20 atoms, 18 k-points, spin-polarised, light settings): 30 s to 2.4 min each on 4 vCPUs (Intel Xeon).", "PBEsol+U relaxation, 2 runs (20 atoms, spin-polarised): 52 s (100 k-points, 15 steps) and 71 s (210 k-points, 2 steps) on 16 vCPUs.", "PBEsol+U single point with band energies, 2 runs (20 atoms, 210 k-points, spin-polarised): 18 s (bands at 45 k-points) and 32 s (bands at 366 k-points) on 16 vCPUs (AMD EPYC).", "PBEsol+U DFPT Γ-point phonons, permittivity and Born charges with their ground state (20 atoms, 210 k-points, 288-point k-mesh for the field's response in a reduced basis, spin-polarised): 1.9 h on 16 vCPUs (AMD EPYC).", "PBEsol+U single point with Berry-phase polarisation, 13 runs (20 atoms, 8×8×8 k-mesh, spin-polarised): 51 s to 4.3 min each on 16 vCPUs, summing to 28 min.", "Together these used 39 vCPU-hours."]}}